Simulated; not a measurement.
{"subject": "a clean grain boundary", "material": "Cu (fcc)", "boundary": "Σ3 (110) twist boundary", "method": "Plane-wave PAW DFT in our DFT code, at 0 K, without vibrations or spin–orbit coupling. The cell is a periodic bicrystal of 61 atoms, with two equivalent boundaries about 13 Å apart. r²SCAN relaxed its atoms (to 0.01 eV/Å, from a shaken start in place of the program's test for saddles) and its third vector, with the other two held at r²SCAN's bulk lattice. The boundary's energy is the bicrystal's excess over the perfect crystal, on the same k-points in the plane. The work of separation is the energy to part one boundary into two faces in the same repeat, so it has no plastic work and no larger reconstruction. The faces are as the cut leaves them, and may keep part of the boundary. r²SCAN relaxed the faces on a coarser mesh, and their energy is on the bicrystal's. The values in PBEsol and RPBE are single points on r²SCAN's structures, scaled evenly to each method's own bulk volume. The bicrystal's mesh has 160 k-points, a Gaussian smearing of 0.15 eV is extrapolated to none, and the smooth cutoff's middle is 450 eV in r²SCAN, 450 eV in PBEsol and 450 eV in RPBE. The search for lower electronic states was on for these energies.", "search": "Potentials only proposed the structures. 2,004 trials, many with annealing, varied the grains' slide and the boundary's number of atoms, in repeats of up to 2 coincidence cells. Most ran on the learned potential NEP89, and the learned potential PET-MAD ranked the best. The first two searches, which were independent, ended on the same energy. r²SCAN relaxed 4 candidates, and this is the lowest that ended soundly, or the simplest within 0.003 J/m² plus 0.7% of it. The cut is the weakest that the potential found among 47 flat and wavy ones.", "lab_check": "This sort missed its lab check, of clean boundaries in metals. The median of three of our higher-energy boundaries stood for a polycrystal. The energies were measured hot, and ours are at 0 K. Works of separation are unchecked.", "our_tests": "These are of samples from all our crystals. Of 62 boundaries searched again, about three times as long and from other seeds, 4 fell by 3 to 5% in energy and no other by over 1%. In 30, grains 1.7 times as thick changed the energy by 1.3% on average (at most 6.5%), and the excess volume by 0.03 Å (10% of its mean). Relaxing 13 again, with no symmetry and the program's own tolerances and test for saddles, left 12 within 0.5%, while one grain of the other transformed. On six, VASP's r²SCAN was within 3% of our DFT code's in the work of separation, and in the energy within 4%, or 0.003 J/m² for a twin of 0.02.", "doubts": ["Some of these results are doubtful; see the notes after them."], "geometry": {"disorientation_deg": 60.0, "lower_grain's_directions": {"x": "[1-12]", "y": "[1-1-1]"}, "r²SCAN_lattice_constants_A": [3.576, 3.576, 3.576], "in_series": ["twist on (110), at 70.5° (the twist angle)"]}, "boundary_energy_J_m2": {"r²SCAN": 0.793, "PBEsol": 0.82, "RPBE": 0.648}, "work_of_separation_J_m2": {"r²SCAN": 3.07, "PBEsol": 3.24, "RPBE": 2.16}, "agreement": "The methods agree on the sign of the boundary's energy, and span 22% of r²SCAN's value. The methods agree on the sign of the work of separation, and span 35% of r²SCAN's value.", "r²SCAN_form": {"about": "A bond joins atoms within 3.05 Å. An atom is disturbed if its nearest shells, of twelve or more atoms, lie, as a root mean square, over a tenth of the shortest bond from their places in either grain. A hole's radius is the distance from its middle to the nearest nucleus. Counts are for one boundary.", "excess_volume_A3_per_A2": 0.1, "repeat_in_coincidence_cells": 1, "repeat's_area_A2": 27.1, "the_boundary's_plane_is": "no mirror or glide plane", "disturbed_atoms_per_nm2": 47.9, "net_bonds_missing_per_nm2": 0.0, "bonds_cut_in_separation_per_nm2": 70.1, "shortest_distances_A": {"bicrystal": {"Cu–Cu": 2.36}, "bulk": {"Cu–Cu": 2.53}}, "roomiest_hole's_radius_A": {"bicrystal": 1.78, "bulk": 1.79}}, "r²SCAN_sites": {"about": "The 12 most disturbed of the boundary's unlike sites, and then the bulk's.", "columns": ["element", "height_over_the_boundary_A", "in_each_repeat", "bonds", "shortest_bond_A", "mean_bond_A", "voronoi_volume_A3", "bader_charge_e"], "rows": [["Cu", 0.52, 1, 12, 2.36, 2.56, 11.3, -0.02], ["Cu", -0.88, 1, 11, 2.36, 2.51, 11.2, -0.02], ["Cu", -0.22, 1, 12, 2.44, 2.61, 12.3, 0.03], ["Cu", 0.34, 1, 12, 2.37, 2.55, 11.4, -0.01], ["Cu", -0.7, 1, 12, 2.38, 2.55, 11.4, -0.01], ["Cu", 1.72, 1, 11, 2.36, 2.49, 11.2, -0.03], ["Cu", 1.25, 1, 13, 2.43, 2.63, 12.2, 0.03], ["Cu", -2.08, 1, 11, 2.36, 2.49, 11.2, -0.02], ["Cu", -1.66, 1, 13, 2.43, 2.63, 12.2, 0.03], ["Cu", 1.58, 1, 12, 2.42, 2.54, 11.5, -0.01], ["Cu", -1.95, 1, 12, 2.44, 2.53, 11.5, -0.01], ["Cu", 2.63, 1, 13, 2.44, 2.62, 12.0, 0.03], ["Cu", "bulk", null, 12, 2.53, 2.53, 11.4, 0.0]]}, "r²SCAN_other_forms": [{"repeat_in_coincidence_cells": 1, "boundary_energy_J_m2": 0.914, "excess_volume_A3_per_A2": 0.15}], "r²SCAN_structure": {"about": "The relaxed bicrystal, in Cartesian Å. One boundary lies at z = 12.96, and the other at about 0.", "cell": [[4.379, 0.0, 0.0], [0.0, 6.193, 0.0], [-2.189, -2.936, 25.915]], "atoms": ["Cu 4.12 0.76 0.48", "Cu 2.72 4.99 0.96", "Cu 0.74 2.89 1.14", "Cu 1.91 0.90 1.92", "Cu 0.44 5.10 2.21", "Cu 3.08 3.02 2.34", "Cu 4.07 0.99 3.29", "Cu 2.58 5.16 3.47", "Cu 1.00 3.07 3.54", "Cu 1.86 1.02 4.62", "Cu 0.37 5.17 4.74", "Cu 3.25 3.09 4.76", "Cu -0.35 1.03 5.92", "Cu 1.09 3.10 5.99", "Cu 2.55 5.17 6.01", "Cu 1.83 1.02 7.21", "Cu 3.29 3.10 7.23", "Cu 0.35 5.17 7.30", "Cu 1.13 3.10 8.45", "Cu -0.37 1.02 8.48", "Cu 2.52 5.17 8.60", "Cu 3.37 3.12 9.67", "Cu 1.80 1.04 9.74", "Cu 0.31 -0.99 9.93", "Cu 1.30 3.17 10.88", "Cu -0.44 1.09 11.01", "Cu 2.47 -0.90 11.30", "Cu -0.74 3.31 12.08", "Cu 1.66 1.20 12.26", "Cu 0.26 -0.76 12.74", "Cu 1.62 3.48 13.29", "Cu -0.69 1.37 13.48", "Cu 2.46 -0.60 14.20", "Cu -0.46 3.61 14.54", "Cu 1.34 1.52 14.68", "Cu 0.30 -0.49 15.59", "Cu 1.79 3.68 15.80", "Cu -0.98 1.60 15.89", "Cu 2.52 -0.45 16.93", "Cu -0.37 3.70 17.06", "Cu 1.14 1.62 17.10", "Cu 0.34 -0.44 18.24", "Cu 1.83 3.70 18.33", "Cu -1.08 1.63 18.33", "Cu 2.54 -0.44 19.53", "Cu 1.10 1.63 19.57", "Cu -0.35 3.70 19.60", "Cu -1.11 1.63 20.80", "Cu 0.36 -0.44 20.80", "Cu 1.85 3.70 20.89", "Cu 1.05 1.64 22.03", "Cu -1.82 -0.44 22.07", "Cu -0.33 -2.48 22.20", "Cu -1.21 1.66 23.25", "Cu 0.40 -0.42 23.33", "Cu 1.89 -2.44 23.54", "Cu 0.85 1.73 24.45", "Cu -1.73 -0.35 24.60", "Cu -0.27 -2.34 24.93", "Cu -1.50 1.89 25.65", "Cu 0.57 -0.22 25.84"]}, "notes_on_the_results": {"doubts": ["A lower candidate was set aside, since its grains had distorted to their middles or its relaxation hadn't ended."]}, "run_times": ["search for the boundary's low forms, on the learned potential NEP89 (in LAMMPS) and the learned potential PET-MAD, 2 runs: 422 to 868 s each on 16 vCPUs (AMD EPYC).", "r²SCAN relaxation of the bulk, in our DFT code (1 atoms): 13 s on 16 vCPUs (AMD EPYC).", "r²SCAN relaxation of one form of the boundary, with single points of it and of the perfect crystal, in our DFT code, 4 runs (58 to 71 atoms): 219 to 342 s each on 16 vCPUs (AMD EPYC).", "r²SCAN single points of the bicrystal and the perfect crystal, in our DFT code, 2 runs (61 atoms): 749 to 800 s each on 16 vCPUs (AMD EPYC).", "search for the weakest cut, on the learned potential PET-MAD (61 atoms): 41 s on 16 vCPUs (AMD EPYC).", "r²SCAN relaxation and single point of the cleaved cell, in our DFT code (61 atoms): 708 s on 16 vCPUs (AMD EPYC).", "PBEsol relaxation of the bulk, in our DFT code (1 atoms): 12 s on 16 vCPUs (AMD EPYC).", "PBEsol single points of the bicrystal and the perfect crystal, in our DFT code (61 atoms): 341 s on 16 vCPUs (AMD EPYC).", "PBEsol single point of the cleaved cell, in our DFT code (61 atoms): 348 s on 16 vCPUs (AMD EPYC).", "RPBE relaxation of the bulk, in our DFT code (1 atoms): 13 s on 16 vCPUs (AMD EPYC).", "RPBE single points of the bicrystal and the perfect crystal, in our DFT code (61 atoms): 246 s on 16 vCPUs (AMD EPYC).", "RPBE single point of the cleaved cell, in our DFT code (61 atoms): 318 s on 16 vCPUs (AMD EPYC)."]}